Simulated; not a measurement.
{"material": "amorphous SiO₂/largely crystalline HfO₂ with an oxide layer of 50% C and 50% Ta", "family": "dipole layers between amorphous silica and largely crystalline hafnia", "design": {"dopant": "Ta", "codopant": "C", "share": 50}, "added_cations_1e14_per_cm2": {"C": 3.63, "Ta": 3.63}, "method": "Learned potentials made this structure. NEP89 quenched the two films, and PET-MAD relaxed them, and then, with every mass set to 25 u, melted the middle of the stack at 5000 K, held it at 3200 K for 4.5 ps, cooled it to 1400 K in 9 ps and then to 100 K, and relaxed it. r²SCAN at 500 eV (PAW, Γ point, dipole correction) then relaxed it for up to 12 steps, towards 0.12 eV/Å. Atoms tagged 0 stayed where the potentials put them, and those tagged 2 moved as one body. The undoped stacks' and crystalline oxides' values were calculated beforehand in the DFT code, with the same PAW files. A threshold shift is the vacuum step of a blank, which is the same stack with a layer of HfO₂, less this stack's. In trials with C alone, no chain of bonds joined the silica to the hafnia in 12 of 16 cells. The shift of such a cell is that of two separate faces with the oxide between them, and not of a bonded gate stack. About half of the carbon was free CO₂.", "check_against_measurements": "This method missed its check: for six elements, differences between mean shifts were 0.32 V off, where 0.25 was allowed and predicting no change gives 0.44. That supports a large change's direction, and not its size. The other quantities are unchecked.", "limits": "There is no silicon channel, gate metal or fixed charge, and the layer was put at the interface by hand. The potentials have no explicit long-range electrostatics. PET-MAD's energies favour large dipoles more than r²SCAN's do, so it probably exaggerates differences between layers. The slab's free faces can set its gap. The melt's height is fixed by an assumed volume for each oxide, which the added thickness mostly repeats.", "note": "This is one small glass. Its step scatters from glass to glass by 0.6 to 1.2 V, depending on the layer, so only the mean of many is a prediction. A state's shares are as the DFT code divides it among the atoms, and another division would give other shares.", "zero_of_the_shifts": "The blank only adds HfO₂ to HfO₂, which should shift nothing, yet its vacuum step lies 0.26 ± 0.05 V from that of the stack with no layer, for an unknown cause. So the zero of these shifts is unsure by about that much, and those from the blank were mostly more negative than the measured ones.", "threshold_shift_of_all_cells_V": {"mean": -0.28, "standard_error": 0.088, "cells": 122, "mean_from_the_stack_with_no_layer": -0.017}, "r2SCAN": {"vacuum_step_hafnia_less_silica_eV": -0.752, "slab_gap_eV": 4.015, "highest_filled_state_shares": {"O": 0.95, "Si": 0.0, "Hf": 0.04, "Ta": 0.01, "C": 0.0}, "lowest_empty_state_shares": {"O": 0.37, "Si": 0.0, "Hf": 0.09, "Ta": 0.53, "C": 0.01}, "threshold_shift_V": -1.089, "largest_force_left_eV_per_angstrom": 0.514, "dopants": {"C": {"effective_coordination_number": 2.49, "oxygen_bond_angstrom": 1.219, "share_of_its_oxygens_on_Si": 0.0, "share_of_its_oxygens_on_Hf": 0.4}, "Ta": {"effective_coordination_number": 4.98, "oxygen_bond_angstrom": 1.948, "share_of_its_oxygens_on_Si": 0.0, "share_of_its_oxygens_on_Hf": 0.86}}, "Si_O_Si_bridges": 48, "oxygens_on_one_Si": 0, "O_O_bonds": 0}, "structure_from_the_learned_potentials": {"cell_angstrom": [10.5, 10.5, 30.0], "elements": "O Si O Si O O Si Si O Si O Si O O O O Si O O O O Si Si O O O Si O O O O O Si O O O O Si O O O O Si O O Si Si Si O O O Si O O Si O O O O O O Si Si O O O O O Si Si Si Si O Hf O O Hf O O O Hf Hf O O O Hf O Hf O Hf O O Hf O O O O Hf O O O O O Hf Hf O O Hf Hf O O Hf Hf O Hf O O Hf O O O O O O O O Hf O Hf O Hf O O O O O O Hf O O O Hf Hf Hf O O Ta Ta O O O O O O O O O O O O C O C O C O C O Ta Ta", "tags": "00111000011111000101011110011001010101110110101111110011011000000000001111222222211212111121222212111111212122222222212111122221112212121111211111111111111111111111111111", "positions_angstrom": [[10.264, 2.8, 5.338], [2.263, 7.018, 6.883], [4.189, 5.78, 12.57], [7.71, 0.492, 11.944], [4.162, 7.412, 10.569], [3.798, 2.827, 8.128], [10.419, 5.594, 7.378], [8.931, 3.667, 5.847], [3.517, 6.931, 5.88], [4.882, 7.153, 12.012], [5.592, 1.863, 9.706], [4.174, 2.649, 9.684], [8.042, 4.554, 11.663], [4.962, 10.032, 10.714], [2.628, 7.058, 8.463], [5.298, 7.05, 7.704], [6.586, 6.3, 8.296], [9.233, 0.226, 12.478], [7.691, 7.498, 8.361], [8.8, 6.697, 10.564], [1.378, 5.684, 6.7], [0.057, 1.109, 12.025], [4.985, 10.065, 12.34], [8.854, 2.694, 9.763], [0.525, 0.386, 10.662], [4.754, 1.205, 6.186], [3.985, 2.627, 6.523], [7.429, 0.062, 10.379], [1.479, 1.234, 12.815], [5.816, 10.239, 8.157], [1.142, 0.468, 5.969], [4.625, 8.548, 12.854], [9.658, 3.0, 8.408], [7.835, 10.106, 17.899], [2.437, 2.69, 5.975], [3.072, 1.79, 10.552], [10.167, 6.987, 8.155], [7.46, 5.927, 11.04], [4.273, 4.091, 10.419], [6.539, 10.314, 12.862], [7.506, 3.908, 5.061], [1.606, 8.359, 10.454], [5.969, 0.282, 9.676], [3.308, 9.922, 7.279], [10.047, 2.664, 11.965], [5.055, 7.336, 6.116], [0.609, 9.508, 9.84], [9.066, 7.542, 9.209], [6.528, 5.615, 9.749], [7.496, 2.1, 11.978], [9.593, 8.957, 9.722], [3.358, 4.744, 11.61], [1.452, 8.335, 6.375], [1.031, 9.946, 8.375], [2.629, 7.135, 10.075], [4.012, 0.794, 12.804], [5.306, 8.948, 5.893], [2.252, 5.708, 10.836], [6.495, 6.851, 11.976], [5.923, 6.235, 5.251], [10.247, 4.506, 8.561], [1.723, 9.815, 6.953], [6.281, 4.722, 5.822], [6.855, 5.044, 7.311], [4.933, 3.802, 5.894], [8.547, 2.899, 7.23], [9.44, 5.187, 6.157], [0.447, 2.175, 7.823], [0.943, 2.064, 6.254], [4.836, 10.209, 6.851], [2.875, 1.82, 12.187], [8.603, 3.084, 11.328], [0.68, 1.463, 16.614], [0.686, 9.287, 19.562], [0.586, 6.423, 24.876], [0.58, 8.865, 24.937], [9.335, 2.477, 24.515], [2.331, 6.472, 22.917], [4.081, 6.422, 24.874], [2.332, 1.225, 22.933], [2.331, 7.718, 24.506], [4.032, 4.088, 19.586], [0.261, 9.254, 17.392], [9.332, 9.197, 23.124], [4.191, 7.639, 17.559], [5.834, 2.477, 24.515], [4.033, 0.18, 21.37], [5.778, 1.498, 20.833], [7.483, 7.87, 21.167], [2.316, 6.705, 20.791], [5.829, 6.476, 22.916], [0.632, 2.664, 20.837], [0.584, 5.06, 23.399], [2.332, 3.943, 23.118], [7.583, 8.865, 24.939], [0.583, 3.622, 24.934], [9.388, 5.526, 19.371], [9.332, 7.721, 24.507], [7.805, 0.018, 21.18], [4.124, 7.899, 20.733], [6.712, 7.939, 16.131], [7.435, 5.274, 21.048], [4.031, 2.623, 20.97], [9.348, 6.85, 20.858], [4.082, 10.311, 23.415], [0.627, 0.085, 21.248], [9.335, 6.473, 22.92], [0.45, 4.224, 19.508], [7.584, 10.313, 23.417], [5.834, 3.947, 23.12], [7.584, 1.18, 24.892], [2.333, 2.475, 24.515], [0.582, 10.312, 23.416], [9.336, 3.943, 23.116], [7.586, 5.059, 23.396], [0.586, 1.178, 24.892], [4.08, 8.863, 24.935], [9.391, 1.595, 20.791], [4.084, 1.177, 24.891], [2.908, 3.441, 12.508], [4.087, 5.343, 21.311], [9.145, 3.045, 19.152], [5.493, 0.816, 15.492], [5.834, 9.201, 23.128], [7.586, 3.622, 24.93], [5.833, 1.229, 22.933], [5.832, 7.719, 24.506], [5.299, 5.616, 19.176], [6.888, 9.848, 16.154], [2.588, 9.387, 15.222], [4.082, 5.059, 23.398], [2.331, 9.198, 23.124], [5.79, 10.371, 19.611], [9.333, 1.224, 22.934], [2.294, 5.191, 19.44], [7.581, 6.424, 24.87], [2.162, 7.958, 19.172], [2.406, 1.293, 20.775], [0.552, 5.383, 21.284], [3.524, 1.328, 16.462], [4.082, 3.62, 24.931], [5.807, 6.575, 17.304], [3.978, 8.989, 18.963], [5.752, 6.716, 20.811], [2.445, 2.556, 18.93], [9.886, 0.554, 19.07], [9.8, 0.226, 17.14], [7.458, 9.273, 19.723], [0.844, 4.014, 17.46], [8.684, 0.024, 15.589], [4.68, 5.348, 15.928], [9.23, 8.46, 19.492], [5.925, 3.04, 19.314], [8.998, 5.772, 15.319], [7.602, 2.531, 21.038], [0.594, 7.878, 21.087], [6.261, 7.919, 19.013], [2.909, 3.962, 15.552], [0.562, 6.662, 15.889], [3.913, 3.89, 17.44], [3.864, 4.457, 16.255], [7.264, 5.031, 17.828], [10.03, 6.212, 15.611], [4.854, 10.183, 17.218], [1.919, 9.004, 14.359], [1.244, 8.636, 13.49], [4.576, 0.64, 16.386], [2.443, 10.426, 19.246], [2.064, 2.722, 17.064], [7.586, 4.139, 19.413]]}, "structure_after_r2SCAN": {"cell_angstrom": [10.5, 10.5, 30.0], "elements": "O Si O Si O O Si Si O Si O Si O O O O Si O O O O Si Si O O O Si O O O O O Si O O O O Si O O O O Si O O Si Si Si O O O Si O O Si O O O O O O Si Si O O O O O Si Si Si Si O Hf O O Hf O O O Hf Hf O O O Hf O Hf O Hf O O Hf O O O O Hf O O O O O Hf Hf O O Hf Hf O O Hf Hf O Hf O O Hf O O O O O O O O Hf O Hf O Hf O O O O O O Hf O O O Hf Hf Hf O O Ta Ta O O O O O O O O O O O O C O C O C O C O Ta Ta", "tags": "00111000011111000101011110011001010101110110101111110011011000000000001111222222211212111121222212111111212122222222212111122221112212121111211111111111111111111111111111", "positions_angstrom": [[10.264, 2.8, 5.338], [2.263, 7.018, 6.883], [4.221, 5.777, 12.544], [7.708, 0.511, 11.944], [4.166, 7.42, 10.563], [3.798, 2.827, 8.128], [10.419, 5.594, 7.378], [8.931, 3.667, 5.847], [3.517, 6.931, 5.88], [4.891, 7.163, 12.007], [5.59, 1.864, 9.715], [4.173, 2.654, 9.681], [8.038, 4.566, 11.665], [4.972, 10.021, 10.706], [2.628, 7.058, 8.463], [5.298, 7.05, 7.704], [6.586, 6.3, 8.296], [9.232, 0.222, 12.44], [7.691, 7.498, 8.361], [8.806, 6.692, 10.549], [1.378, 5.684, 6.7], [0.051, 1.118, 12.009], [4.972, 10.068, 12.328], [8.851, 2.701, 9.761], [0.538, 0.393, 10.654], [4.754, 1.205, 6.186], [3.985, 2.627, 6.523], [7.419, 0.057, 10.391], [1.47, 1.261, 12.796], [5.816, 10.239, 8.157], [1.142, 0.468, 5.969], [4.62, 8.558, 12.842], [9.658, 3.0, 8.408], [7.692, 11.006, 17.457], [2.437, 2.69, 5.975], [3.06, 1.801, 10.534], [10.167, 6.987, 8.155], [7.463, 5.94, 11.041], [4.273, 4.099, 10.403], [6.512, 10.387, 12.899], [7.506, 3.908, 5.061], [1.616, 8.368, 10.459], [5.968, 0.287, 9.674], [3.308, 9.922, 7.279], [10.04, 2.67, 11.957], [5.055, 7.336, 6.116], [0.614, 9.511, 9.843], [9.068, 7.55, 9.205], [6.527, 5.625, 9.752], [7.493, 2.113, 11.969], [9.601, 8.958, 9.725], [3.366, 4.752, 11.601], [1.452, 8.335, 6.375], [1.031, 9.946, 8.375], [2.634, 7.14, 10.075], [3.997, 0.794, 12.769], [5.306, 8.948, 5.893], [2.255, 5.719, 10.838], [6.507, 6.887, 11.962], [5.923, 6.235, 5.251], [10.247, 4.506, 8.561], [1.723, 9.815, 6.953], [6.281, 4.722, 5.822], [6.855, 5.044, 7.311], [4.933, 3.802, 5.894], [8.547, 2.899, 7.23], [9.44, 5.187, 6.157], [0.447, 2.175, 7.823], [0.943, 2.064, 6.254], [4.836, 10.209, 6.851], [2.869, 1.832, 12.168], [8.599, 3.1, 11.326], [0.574, 2.349, 16.213], [0.533, 10.22, 19.146], [0.43, 7.381, 24.46], [0.425, 9.822, 24.522], [9.18, 3.434, 24.099], [2.176, 7.43, 22.502], [3.926, 7.379, 24.459], [2.177, 2.182, 22.518], [2.176, 8.676, 24.091], [3.889, 5.023, 19.188], [0.112, 10.162, 16.972], [9.176, 10.155, 22.709], [4.051, 8.525, 17.186], [5.679, 3.434, 24.1], [3.883, 1.121, 20.943], [5.625, 2.438, 20.418], [7.324, 8.833, 20.764], [2.165, 7.646, 20.37], [5.674, 7.434, 22.501], [0.482, 3.608, 20.41], [0.429, 6.017, 22.984], [2.177, 4.9, 22.702], [7.428, 9.822, 24.524], [0.428, 4.579, 24.518], [9.225, 6.473, 18.957], [9.177, 8.678, 24.092], [7.662, 0.965, 20.746], [3.98, 8.837, 20.297], [6.589, 8.828, 15.741], [7.285, 6.226, 20.632], [3.882, 3.571, 20.579], [9.194, 7.8, 20.446], [3.927, 11.269, 23.0], [0.464, 1.039, 20.826], [9.18, 7.43, 22.505], [0.284, 5.169, 19.101], [7.428, 11.27, 23.002], [5.679, 4.905, 22.705], [7.428, 2.137, 24.477], [2.178, 3.432, 24.1], [0.427, 11.269, 23.001], [9.181, 4.9, 22.7], [7.431, 6.016, 22.981], [0.431, 2.135, 24.476], [3.925, 9.821, 24.52], [9.239, 2.538, 20.377], [3.928, 2.135, 24.475], [2.915, 3.448, 12.493], [3.938, 6.294, 20.893], [8.98, 3.988, 18.754], [5.392, 1.772, 15.089], [5.678, 10.159, 22.712], [7.431, 4.579, 24.515], [5.678, 2.186, 22.518], [5.676, 8.677, 24.091], [5.19, 6.524, 18.777], [6.762, 10.738, 15.694], [2.636, 9.896, 15.017], [3.927, 6.016, 22.983], [2.176, 10.155, 22.709], [5.643, 11.305, 19.193], [9.178, 2.181, 22.519], [2.14, 6.108, 19.042], [7.426, 7.382, 24.455], [2.004, 8.89, 18.758], [2.26, 2.228, 20.36], [0.388, 6.339, 20.864], [3.393, 2.224, 16.019], [3.927, 4.578, 24.516], [5.668, 7.491, 16.902], [3.824, 9.925, 18.537], [5.605, 7.663, 20.403], [2.345, 3.462, 18.52], [9.729, 1.499, 18.641], [9.657, 1.14, 16.725], [7.307, 10.209, 19.298], [0.681, 4.883, 17.074], [8.551, 0.95, 15.163], [4.516, 6.278, 15.508], [9.081, 9.388, 19.077], [5.769, 3.954, 18.903], [9.478, 6.662, 15.044], [7.446, 3.48, 20.638], [0.443, 8.826, 20.676], [6.132, 8.835, 18.602], [2.736, 4.899, 15.15], [0.874, 7.465, 16.1], [3.753, 4.838, 17.033], [3.697, 5.393, 15.845], [7.118, 5.92, 17.386], [10.426, 7.056, 15.577], [4.73, 11.085, 16.778], [1.888, 9.367, 14.314], [1.146, 8.854, 13.586], [4.463, 1.562, 15.96], [2.285, 11.358, 18.831], [1.932, 3.624, 16.67], [7.421, 5.081, 19.001]]}, "run_times": ["melt and quench of 2 cells with the learned potential PET-MAD, 64 runs (170 atoms): 2,721 to 7,234 s each on 4 vCPUs (AMD EPYC, Intel Xeon).", "r²SCAN relaxation, 125 runs (170 atoms): 143 to 1,451 s each on 16 vCPUs (AMD EPYC, Intel Xeon).", "HSE06 single point, 4 runs (170 atoms): 526 to 774 s each on 16 vCPUs (AMD EPYC, Intel Xeon)."]}